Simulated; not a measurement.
{"formula": "Ni3OF5", "space_group": "Pm", "property": "orbital make-up of the electronic states", "method": {"name": "r²SCAN+U (U = 2.4 eV on Ni), with Löwdin's projections of the states", "program": "our DFT code", "known_error": "In our tests on eleven compounds of Cr to Ni, VASP's U, which acts on other orbitals than our DFT code's, gave the d states 1 to 9 points more of the valence edge, in one made the lowest empty state another band's, and moved the d states' centre up by up to 0.4 eV and the anion's p down by up to 0.6 in the five where those were compared, while another choice of orbitals often changes a share by 10 to 60% of itself."}, "notes": ["Our DFT code projects the states on free atoms' orbitals, made orthogonal by Löwdin's method, and our own script averages over energy, so counts and shares are approximate.", "A shell's centre is the mean energy of the middle 80% of its filled states, over all its element's atoms, and its marks are the means around their 10% and 90% points. Its count includes its share of the bonds, so a formally empty shell has one too.", "What a shell has below the lowest energy that is counted, as in the 2s bands of N, O and F, is left out, so its count can be short.", "Energies are from the valence-band top, and states are counted down to −12 eV. A shell may have gaps between its marks, so its centre is a mean and needn't be a level. Weight in a distant band can pull a mark far out, and the centre too.", "The U lowers the filled states of the shell that it acts on and raises the empty ones, so these figures depend on its size.", "The shares of the highest filled and the lowest empty state are means over any states that are degenerate with them. Those within 0.3 eV can differ, since a flatter band nearby can outweigh that state.", "The rest of the states lies in shells that aren't named, such as most elements' outer s, or in no orbital, as between the atoms. Most metals' empty p shells aren't projected on, so their neighbours' counts and shares take in part of that weight.", "The remaining notes are on the crystal's structure and ground state.", "In our tests on five chlorides and bromides, the gap in r²SCAN with a U was up to 1.5 eV too narrow. We have tested no fluoride, whose gap may be several eV too narrow.", "r²SCAN+U can choose the wrong magnetic order, or give one to a crystal that really has none."], "structure": {"cell": {"a": 6.578, "b": 3.055, "c": 10.413, "beta": 108.57}, "sites": [["Ni", "1a", 0, 0, 0], ["Ni", "1a", 0.3153, 0, 0.6571], ["Ni", "1a", 0.6519, 0, 0.3281], ["Ni", "1b", 0.158, 0.5, 0.341], ["Ni", "1b", 0.4789, 0.5, 0.9937], ["Ni", "1b", 0.8181, 0.5, 0.6642], ["O", "1a", 0.2201, 0, 0.4637], ["O", "1b", 0.1864, 0.5, 0.9983], ["F", "1a", 0.0869, 0, 0.2033], ["F", "1a", 0.4194, 0, 0.86], ["F", "1a", 0.5569, 0, 0.1269], ["F", "1a", 0.7497, 0, 0.5311], ["F", "1a", 0.8859, 0, 0.7954], ["F", "1b", 0.1212, 0.5, 0.6654], ["F", "1b", 0.4542, 0.5, 0.3259], ["F", "1b", 0.5171, 0.5, 0.6643], ["F", "1b", 0.788, 0.5, 0.9962], ["F", "1b", 0.8505, 0.5, 0.333]], "relaxed_in": "r²SCAN+U (U = 2.4 eV on Ni)", "starting_structure": "a calculated one from the Alexandria database"}, "values": {"filled_shells": {"Ni 3d": {"electrons_per_atom": 8.1, "centre_eV": -2.52, "lower_mark_eV": -5.6, "upper_mark_eV": -1.0}, "O 2p": {"electrons_per_atom": 4.8, "centre_eV": -3.09, "lower_mark_eV": -5.8, "upper_mark_eV": -0.7}, "F 2p": {"electrons_per_atom": 5.7, "centre_eV": -3.95, "lower_mark_eV": -6.0, "upper_mark_eV": -1.6}}, "shares_within_0.3_eV_of_the_valence_band_top_percent": {"O 2p": 47, "Ni 3d": 36, "F 2p": 15, "the rest": 1}, "shares_within_0.3_eV_of_the_conduction_band_bottom_percent": {"O 2p": 73, "Ni 3d": 21, "F 2p": 3, "the rest": 3}, "shares_of_the_highest_filled_state_percent": {"O 2p": 50, "Ni 3d": 34, "F 2p": 15, "the rest": 1}, "shares_of_the_lowest_empty_state_percent": {"O 2p": 70, "Ni 3d": 22, "F 2p": 4, "the rest": 4}}, "ground_state": {"method": "r²SCAN+U", "program": "our DFT code", "energy_above_hull_meV_per_atom": 70, "magnetic_order": "antiferromagnetic"}, "run_times": {"this_property": ["Our DFT code, r²SCAN+U single point with density of states (36 atoms, 90 k-points, 540-point k-mesh for the density of states, spin-polarised): 7.0 min on 16 vCPUs (Intel Xeon)."]}}